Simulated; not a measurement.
{"formula": "EuNi2SiP", "space_group": "I4mm", "property": "electric field gradients and quadrupole couplings", "method": {"name": "r²SCAN", "program": "our DFT code", "known_error": "In our tests on 74 crystals, none a known magnet or with a U, 83 quadrupole couplings lay typically 10% from the measured ones, but small ones can be far off, and in four salts with nearly degenerate d orbitals Fe's Mössbauer splittings were mostly 1.6 to 3 times too large."}, "notes": ["The gradients are for atoms at rest. Vzz is the tensor's principal value of largest size. A coupling is the size of eQVzz/h, for the isotope's tabulated quadrupole moment Q (Stone, IAEA, INDC(NDS)-0833, 2021).", "Spin–orbit coupling is left out, which can move the gradients at and beside Eu. In our tests it moved some heavy elements' by next to nothing, and Bi's in Bi₂Se₃ by over half.", "The gradient at Ni is less sure than the known error says. In our repeats of gradients over 0.3 × 10²¹ V/m² that passed our other checks, our DFT code's and VASP's sizes differed by over a quarter at 17 of 48 sites of Ni and 12 of 44 of Ir, against 4% of all others.", "We haven't compared a gradient at Eu with measurement, so the known error doesn't cover it.", "The gradients are those of the magnetic state, whose order, uneven filling of the orbitals or slight distortion can give a site a gradient or an asymmetry that the structure's symmetry forbids. Where it makes a site's atoms differ, the largest is given. An NQR line leaves out the hyperfine field of that order, which would split it.", "The remaining notes are on the crystal's structure and ground state.", "r²SCAN puts Eu's filled 4f levels too high, which narrows the gap of a compound of divalent Eu or closes it, and its volume can be 5% too small. It also binds trivalent Eu too weakly, by about 0.6 eV for each Eu atom beyond its usual error, in our test against measurement.", "r²SCAN can choose the wrong magnetic order in a metal."], "caution": "Some of these results are doubtful; see the notes after them.", "values": {"sites": {"Eu": {"Vzz_1e21_V_per_m2": -1.84, "asymmetry": 0.17, "Vzz_axis": "along c", "isotope": "151Eu", "quadrupole_coupling_size_MHz": 40.1, "highest_NQR_line_MHz": 12.0}, "Ni": {"Vzz_1e21_V_per_m2": -1.07, "asymmetry": 0.04, "isotope": "61Ni", "quadrupole_coupling_size_MHz": 4.19, "highest_NQR_line_MHz": 2.09}, "Si": {"Vzz_1e21_V_per_m2": 3.67, "asymmetry": 0.01}, "P": {"Vzz_1e21_V_per_m2": 5.09, "asymmetry": 0.01}}}, "structure": {"cell": {"a": 3.965, "c": 9.53}, "sites": [["Eu", "2a", 0, 0, 0], ["Ni", "4b", 0, 0.5, 0.246], ["Si", "2a", 0, 0, 0.3688], ["P", "2a", 0, 0, 0.6255]], "relaxed_in": "r²SCAN", "starting_structure": "a calculated one from the Open Quantum Materials Database"}, "ground_state": {"method": "r²SCAN", "program": "our DFT code", "energy_above_hull_meV_per_atom": 8, "magnetic_order": "antiferromagnetic"}, "notes_on_the_results": {"notes": ["At Ni, Si and P, a coarser mesh of k-points may change the gradient by up to a quarter, or by 0.04 × 10²¹ V/m² where it is small."]}, "run_times": {"this_property": ["Our DFT code, r²SCAN single point with electric field gradients, 2 runs (10 atoms, spin-polarised): 88 s (1,440 k-points) and 2.2 min (2,640 k-points) on 16 vCPUs (AMD EPYC)."]}}